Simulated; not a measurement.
{"formula": "Rh3PtGa4", "space_group": "I4/mmm", "property": "electric field gradients and quadrupole couplings", "method": {"name": "r²SCAN", "program": "dft", "known_error": "These runs use's own PAW data, which differ from the ground state's."}, "notes": ["The gradients are for atoms at rest. Vzz is the tensor's principal value of largest size. A coupling is the size of eQVzz/h, for the isotope's tabulated quadrupole moment Q (Stone, IAEA, INDC(NDS)-0833, 2021). A site's number counts its element's sites in the structure's order.", "Spin–orbit coupling is left out, which can move the gradients at and beside Pt. In our tests it moved some heavy elements' by next to nothing, and Bi's in Bi₂Se₃ by over half.", "We haven't compared a gradient at Pt with measurement, so the known error doesn't cover it."], "caution": "Some of these results are doubtful; see the notes after them.", "structure": {"cell": {"a": 4.345, "c": 11.758}, "sites": [["Rh", "2a", 0, 0, 0], ["Rh", "4e", 0, 0, 0.2489], ["Pt", "2b", 0, 0, 0.5], ["Ga", "8g", 0, 0.5, 0.1269]], "relaxed_in": "r²SCAN", "starting_structure": "a calculated one from the Alexandria database"}, "values": {"sites": {"Rh1": {"Vzz_1e21_V_per_m2": -1.05, "asymmetry": 0.0}, "Rh2": {"Vzz_1e21_V_per_m2": -0.54, "asymmetry": 0.0}, "Pt": {"Vzz_1e21_V_per_m2": -3.62, "asymmetry": 0.0, "Vzz_axis": "along c"}, "Ga": {"Vzz_1e21_V_per_m2": -1.17, "asymmetry": 0.64, "isotope": "69Ga", "quadrupole_coupling_size_MHz": 4.84, "highest_NQR_line_MHz": 2.58}}}, "ground_state": {"method": "r²SCAN", "program": "dft", "energy_above_hull_meV_per_atom": 75, "magnetic_order": "none"}, "notes_on_the_results": {"notes": ["By Löwdin's projections in the DFT code, Pt's d orbitals hold 9.02 electrons, and dxy + dx²−y² − (dxz + dyz)/2 − dz² is +0.02, with z along the axis of Vzz. These counts move charge from anions to cations, so they compare only between sites with like neighbours, and to about 0.03 electron. A positive imbalance makes Vzz more positive, but uneven p orbitals, which aren't counted, often outweigh it.", "The gradient at Pt is what is left of large parts that cancel.", "At Rh1, Rh2 and Ga, a coarser mesh of k-points may change the gradient by up to a quarter, or by 0.04 × 10²¹ V/m² where it is small.", "The remaining notes are on the crystal's structure and ground state.", "Started from a learned potential's guess instead, DFT relaxes the crystal into another form, with space group I4/mmm and 13.90 Å³ per atom, which is 28 meV per atom lower, and which the energy above the hull doesn't count."]}, "run_times": {"this_property": ["r²SCAN single point with electric field gradients (8 atoms, 4,000 k-points): 55 s on 4 vCPUs (Intel Xeon).", "r²SCAN single point with electric field gradients on a coarser k-mesh as a check (8 atoms, 1,728 k-points): 92 s on 4 vCPUs (Intel Xeon).", "r²SCAN single point (8 atoms, 864 k-points): 27 s on 4 vCPUs (Intel Xeon).", "Together these used 12 vCPU-minutes."]}}